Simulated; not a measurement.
{"formula": "SrCuBi", "space_group": "P6_3/mmc", "property": "dilute substitutional solute", "of": {"solute": "W"}, "method": {"name": "r²SCAN+rVV10 supercell, relaxed in a fixed cell and corrected for its strain", "program": "dft", "known_error": "In pure non-magnetic metals, plain r²SCAN missed 22 measured heats of solution by 0.13 eV on average and up to 0.5, 32 changes of volume by 0.6 Å³ and up to 3.8, with transition metals' the worst, and 18 bindings with a vacancy by 0.07 eV and up to 0.2, and all three heats at saturation were 0.3 to 0.7 eV too high; no compound was checked."}, "notes": ["One atom of W took the place of one of Cu or Sr or Bi in a supercell of 48 atoms that repeats every 11.9 Å, and the atoms were relaxed in the fixed cell. Each of three unlike sites was calculated.", "The values leave out spin–orbit coupling."], "caution": "Some of these results are doubtful; see the notes after them.", "structure": {"cell": {"a": 4.61, "c": 8.85}, "sites": [["Sr", "2a", 0, 0, 0], ["Cu", "2c", "1/3", "2/3", 0.25], ["Bi", "2d", "1/3", "2/3", 0.75]], "relaxed_in": "r²SCAN+rVV10", "starting_structure": "a calculated one from the Materials Project"}, "values": {"replaces": "Cu", "heat_of_solution_from_its_element_eV": 4.21, "chemical_potential_of_the_replaced_atom_for_that_heat_from_its_element_eV": 0.0, "heat_of_solution_at_saturation_eV": 4.21, "change_of_volume_Å3_per_solute_atom": 13.8, "solute_moment_μB": 2.5}, "ground_state": {"method": "r²SCAN+rVV10", "program": "dft", "energy_above_hull_meV_per_atom": 40, "magnetic_order": "none"}, "notes_on_the_results": {"notes": ["Its heat of solution on Cu is 4.21 eV, counted from bcc W (space group Im-3m). By these energies the host lies above a mixture of other phases, and so can't grow in equilibrium. The conditions that those would set stand in for its growth, with a chemical potential, counted from the element at 0 K, of 0.00 eV for Cu. The heat would be 5.41 eV on Sr and 6.24 eV on Bi. None of the compounds of W that were calculated would form first in that growth, so the heat at saturation is the same. The higher the heat at saturation, the less dissolves. The host lies 40 meV per atom above its competing phases of other formulas, and is taken as level with them for the chemical potentials, which is a convention: setting them by the host and some of those phases could move a heat by many times that much.", "With the W on Cu, relaxing moves the nearest atoms: 3 Bi by 0.14 Å outwards. The W stays on the site, and as nearest neighbours has 3 Bi at 2.80 Å. By the cell's stress and the host's bulk modulus, each atom of W would swell the crystal by 13.8 Å³, or 51% of a mean atom's volume. For the fixed cell's strain, 0.02 eV has been taken off its energy there. The W has a moment of 2.50 μB. A real solute's may fluctuate or be screened, which this calculation can't show, and its size and heat depend on it. The cell has a net moment of 4.89 μB, along the solute's.", "On Sr the W would change the volume by −12.0 Å³, ends 1.15 Å off the site, has a moment of 2.31 μB, and has 3 Cu at 2.65 to 2.80 Å and 3 Bi at 2.86 to 3.09 Å.", "With the W on Bi, a check fails. It seems to shift the Fermi level of so small a supercell, which can make its energy far too high. That bears only on a much dearer site's figure.", "No site between the atoms was calculated. Each cell was relaxed again after the W had been pushed 0.3 Å off its place, so that no symmetry could hold it. That lowered the cell's energy by 0.38 eV for the lone W on Sr, and the results above are for that form. A lower form may still have been missed. Zero-point motion and the entropy of vibrations are left out.", "Only the neutral solute was calculated. The host's bands only touch or overlap slightly, so the real crystal may have a gap, and a charged solute may then cost less.", "The remaining notes are on the crystal's structure and ground state.", "The ground state's bands, in r²SCAN+rVV10, touch or overlap only slightly, and that functional can close a real gap.", "Spin–orbit coupling takes the ground state's density of states at the Fermi level from 0.01 to 0.10 per eV per atom."]}, "run_times": {"this_property": ["Choice of a supercell: 3 s on 16 vCPUs (AMD EPYC).", "r²SCAN+rVV10 single point (6 atoms, 1,000 k-points): 18 s on 4 vCPUs (AMD EPYC 9R45).", "r²SCAN+rVV10 single point, 2 runs (6 atoms, 1,000 k-points): 23 to 24 s each on 4 vCPUs (AMD EPYC).", "r²SCAN+rVV10 single point, 8 runs (48 atoms, spin-polarised): from 60 s (16 k-points) to 5.9 min (5×5×5 k-mesh) on 16 vCPUs, summing to 28 min.", "r²SCAN+rVV10 relaxation in a fixed cell, 13 runs (48 atoms, 16 k-points): from 44 s (4 steps) to 3.9 min (spin-polarised, 5 steps) on 16 vCPUs, summing to 24 min.", "Together these used 14 vCPU-hours.", "Its runs, timed or not, include those on the perfect crystal, but not any shared ones behind its elements' energies and its competing phases."]}}